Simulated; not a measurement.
{"formula": "CsBiO2", "space_group": "C2/c", "property": "band gap under pressure", "method": {"name": "r²SCAN, from cells of slightly less and more volume with the shape and atoms relaxed, at 0 K", "program": "dft", "known_error": "In our tests of r²SCAN on nine mostly stiff crystals without moments, the gap's dE/d ln V was on average 1.0 eV from the measured one and its dE/dP 7 meV per GPa, though a soft crystal's error per GPa can be many times that."}, "notes": ["The slopes leave out spin–orbit coupling, which can change them."], "caution": "Some of these results are doubtful; see the notes after them.", "structure": {"cell": {"a": 8.308, "b": 9.403, "c": 5.976, "beta": 122.69}, "sites": [["Cs", "4e", 0, 0.1417, 0.25], ["Bi", "4e", 0, 0.5869, 0.25], ["O", "8f", 0.1752, 0.4469, 0.208]], "relaxed_in": "r²SCAN", "starting_structure": "a calculated one from the Materials Project"}, "values": {"gap_slope_with_pressure_meV_per_GPa": -23.8, "gap_slope_with_log_volume_eV": 0.45, "least_direct_gap_slope_with_log_volume_eV": 0.48, "hydrostatic_bulk_modulus_GPa": 19.1}, "ground_state": {"method": "r²SCAN", "program": "dft", "energy_above_hull_meV_per_atom": 0, "band_gap_eV": 2.74, "band_gap_with_spin_orbit_eV": 2.65, "magnetic_order": "none"}, "notes_on_the_results": {"notes": ["With 2% less and more volume (steps of 0.02 in ln V), and the shape and atoms relaxed, the pressure changes by +0.40 and −0.36 GPa, which is a bulk modulus of 19.1 GPa. Each 1% of volume changes a by 0.21%, b by 0.81% and c by 0.08%, and the angles too.", "The r²SCAN gap changes by −9 meV when squeezed and by +9 meV when stretched, so dE/d ln V is 0.45 eV and dE/dP is −23.8 meV per GPa.", "The least direct gap changes by −10 meV when squeezed and by +9 meV when stretched, so its dE/d ln V is 0.48 eV and its dE/dP is −25.3 meV per GPa.", "A slope of under 1 eV in the volume is within the method's error, so even its sign is unsure.", "The remaining notes are on the crystal's structure and ground state.", "Without spin–orbit coupling, a wide gap in r²SCAN of an oxide of Bi is typically within about 10% of the measured edge of absorption."]}, "run_times": {"this_property": ["r²SCAN relaxation in a fixed cell, 7 runs (8 atoms, 224 k-points): from 8 s (2 steps) to 26 s (4 steps) on 16 vCPUs (AMD EPYC), summing to 2.0 min.", "r²SCAN single point with band energies, 3 runs (8 atoms, 48 k-points): from 11 s (bands at 62 k-points) to 12 s (bands at 63 k-points) on 4 vCPUs (AMD EPYC), summing to 35 s.", "Together these used 34 vCPU-minutes."]}}